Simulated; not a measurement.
{"formula": "Ag2Al2Te3S", "space_group": "C2", "property": "point defect", "of": {"defect": "Al vacancy"}, "method": {"name": "r²SCAN+rVV10 supercell at one k-point, searched from several starting structures in PBEsol, corrected for its size, and set against HSE06's band edges", "program": "VASP 6.6.1, with our DFT code for the band edges and the permittivity, and pydefect 0.10.1 for the correction", "known_error": "This sort of defect wasn't checked systematically, but donors' levels deeper than 0.1 eV were 0.4 eV from measured ones on average, and anion vacancies' 0.6 eV; formation energies were 0.5 eV off for Schottky and Frenkel pairs, nearly all in halides, and a like calculation of neutral oxygen vacancies was 0.8 eV off."}, "notes": ["Charges from +3 to −3 were calculated, in a supercell of 48 atoms whose images lie 11.5 Å apart. There, at one mean-value k-point, away from Γ, VASP relaxed 44 defect structures with PBEsol, and then, with r²SCAN+rVV10, the best at each charge that the defect held. A relaxation stops, often at its first step in the second functional, once it is predicted to gain under 4 meV more in the first or 8 meV in the second, and that gain is counted. One that runs out of steps may have up to 50 meV left. The size correction (after Kumagai and Oba) uses a static permittivity of 8.9 to 9.5 by axis.", "Each charge's spin was chosen at a k-point that splits degenerate levels, and in PBEsol unless another came close there, so a higher one may be the true one. Only the nearest neighbours are listed, so longer bonds may be left out.", "The remaining notes are on the crystal's structure and ground state.", "r²SCAN+rVV10 puts Cu's and Ag's filled d levels too high, so such a compound's gap is typically 0.6 to 1.1 eV too narrow, and can close."], "caution": "Some of these results are doubtful; see the notes after them.", "structure": {"cell": {"a": 12.931, "b": 6.252, "c": 6.12, "beta": 116.75}, "sites": [["Ag", "4c", 0.1121, 0, 0.8313], ["Al", "4c", 0.1183, 0.4647, 0.3849], ["Te", "2a", 0, 0.7032, 0], ["Te", "4c", 0.2476, 0.2207, 0.2635], ["S", "2b", 0, 0.2751, 0.5]], "relaxed_in": "r²SCAN+rVV10", "starting_structure": "a calculated one, made by putting other elements into a structure from the Materials Project or the Crystallography Open Database and relaxing it with the learned potential PET-OMat"}, "values": {"stable_charges": null, "transition_levels": null, "formation_energy_with_fermi_level_at_valence_band_top_eV": null, "formation_energy_with_fermi_level_in_mid_gap_eV": null}, "ground_state": {"method": "r²SCAN+rVV10", "program": "our DFT code", "energy_above_hull_meV_per_atom": 37, "magnetic_order": "none"}, "notes_on_the_results": {"notes": ["The band edges are HSE06's, by our DFT code, 2.2 eV apart. Aligned by the mean electrostatic potential, HSE06's valence-band top lies 0.35 eV below r²SCAN+rVV10's, and its conduction-band bottom 0.12 eV above r²SCAN+rVV10's, whose gap is 1.69 eV with the supercell's settings. These values leave out spin–orbit coupling, which narrows the ground state's gap by 0.09 eV. Unless it is said below, a deep level stays put while those edges move, so its depth changes by that edge's shift.", "The defect's levels aren't settled, since at a charge of +1 the whole cell rearranged. Started from the same rearrangement, the perfect supercell gains nothing that matters in PBEsol, so the rearrangement is the defect's own, and reaches too far for this cell.", "The study goes on without counting those runs of the defect, so none of the numbers below is settled. As the Fermi level rises through the gap, the defect's charge goes from +1 to 0, then −1, then −2, then −3. (+1/0) lies 0.03 eV above the valence-band top and 2.13 eV below the conduction-band bottom. (0/−1) lies 0.63 eV above the valence-band top and 1.52 eV below the conduction-band bottom. (−1/−2) lies 1.03 eV above the valence-band top and 1.12 eV below the conduction-band bottom. (−2/−3) lies 1.54 eV above the valence-band top and 0.62 eV below the conduction-band bottom. But one of the defect's orbitals is on the border between those that move with their band edge and those that don't, which leaves its level (−1/−2) unsettled.", "At a charge of −3, its nearest S (at first 2.28 Å away) moves by under 0.05 Å on average, and its 3 nearest Te (at first 2.61 Å away) move about 0.2 Å inwards. At a charge of −2, with one unpaired electron and 57% of the atoms' spin on two Te, its nearest S (at first 2.28 Å away) moves by under 0.05 Å on average, and its 3 nearest Te (at first 2.61 Å away) move about 0.25 Å inwards. At a charge of −1, with two unpaired electrons and 53% of the atoms' spin on three Te, its nearest S (at first 2.28 Å away) moves by under 0.05 Å on average, and its 3 nearest Te (at first 2.61 Å away) move by 0.1 to 0.4 Å inwards. At a charge of 0, with one unpaired electron and 40% of the atoms' spin on one Te, its nearest S (at first 2.28 Å away) moves about 0.05 Å inwards, and its 3 nearest Te (at first 2.61 Å away) move by up to 0.5 Å inwards, and two Te have formed a bond of 3.11 Å. At a charge of +1, one Te atom nearby moves 1.6 Å towards the site, and then has 2 Te at 2.84 to 2.90 Å, 1 Al at 2.86 Å and 1 S at 3.41 Å.", "Formation energy, not settled: 1.55 eV with the Fermi level in mid-gap (2.01 eV at the valence-band top and −1.22 eV at the conduction-band bottom), under the conditions of growth that favour the defect most, with a chemical potential, counted from the element at 0 K, of −1.47 eV for Al, in equilibrium with elemental Te, solid Ag₂Te from the Materials Project and solid AgAlTe₂ from the Materials Project. Under the conditions that favour it least, it costs 0.37 eV more. Where the energy is below zero, the defect would form until it had moved the Fermi level. These energies put the crystal 37 meV per atom above its competing phases of other formulas, so it is taken as level with them, which narrows the chemical potentials' range or fixes them.", "At a charge of −1 the defect can capture an electron from the conduction-band bottom, which frees 1.12 eV. Its luminescence isn't settled, since its level (−1/−2) turns on whether one of its orbitals moves with a band edge, which is in doubt, so these numbers are only for information. The atoms then move, by 3.4 amu^½ Å in mass-weighted distance, and give 0.13 eV to phonons, so the emission peaks at 0.99 eV. Of that relaxation, 0.05 eV is the correction for the cell's size, mostly for the ions' polarisation beyond it. The motion and its forces are only those within the cell. By the forces that set off that motion, the phonons' mean energy is 23 meV, and so the Huang–Rhys factor is 5.9. That makes the band 0.13 eV wide at half its height in the cold, and 0.20 eV at 300 K. The two states' parabolas cross 1.8 eV up, which is the classical barrier to capture without light. Any error in HSE06's gap passes into these energies.", "At a charge of +3 and +1 at least one starting structure didn't settle, or rearranged the whole cell, and is left out. At a charge of −1 or above, the vacancy's holes can bond the anions around it in many ways. So further starting structures brought those anions together, or moved one towards the empty site. The most promising new structures, if any, were also relaxed in r²SCAN+rVV10, and count where it finds them clearly lower. A still lower one isn't ruled out. The spin isn't settled, since with no unpaired electrons the charge of −1 lies only about 0.07 eV higher than with two. (+1/0) lies inside r²SCAN+rVV10's own valence band, and is in the gap only if it really stays put while that edge moves to HSE06's.", "These further numbers aren't settled. Another state at a charge of +1 isn't counted, since the whole cell rearranged. If it is counted, then by r²SCAN+rVV10's own states, at +3, +2, +1, 0, −1, −2 and −3, (+1/0) lies 0.33 eV above the valence-band top."]}, "run_times": {"this_property": ["Our DFT code, r²SCAN single point, 2 runs (8 atoms): 8 s (48 k-points) and 11 s (180 k-points) on 4 vCPUs.", "Our DFT code, r²SCAN single point with band energies, 3 runs (8 atoms): from 8 s (48 k-points, bands at 5 k-points) to 20 s (48 k-points, bands at 106 k-points) on 4 vCPUs, summing to 36 s.", "Our DFT code, HSE06 single point with band energies (8 atoms, 50 k-points, bands at 4 k-points): 2.2 min on 16 vCPUs (AMD EPYC).", "Our DFT code, r²SCAN DFPT Γ-point phonons, permittivity and Born charges with their ground state (8 atoms, 72 k-points, further k-points of its own for the field's response): 76 s on 16 vCPUs (Intel Xeon).", "pydefect, finite-size charge corrections, 55 runs: 2 to 3 s each on 4 vCPUs, summing to 1.9 min.", "Its runs, timed or not, include those on the perfect crystal, and any on an element, but not those behind its hull of competing phases."]}}